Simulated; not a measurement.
{"formula": "Ni5Cr(PO4)6", "space_group": "R3", "property": "electric field gradients and quadrupole couplings", "method": {"name": "r²SCAN+U (U = 2.4 eV on Ni and 1 eV on Cr)", "program": "our DFT code", "known_error": "In our tests on 74 crystals, none a known magnet or with a U, 83 quadrupole couplings lay typically 10% from the measured ones, but small ones can be far off, and in four salts with nearly degenerate d orbitals Fe's Mössbauer splittings were mostly 1.6 to 3 times too large."}, "notes": ["The gradients are for atoms at rest. Vzz is the tensor's principal value of largest size. A coupling is the size of eQVzz/h, for the isotope's tabulated quadrupole moment Q (Stone, IAEA, INDC(NDS)-0833, 2021). A site's number counts its element's sites in the structure's order.", "The gradients are those of the magnetic state, whose order, uneven filling of the orbitals or slight distortion can give a site a gradient or an asymmetry that the structure's symmetry forbids. Where it makes a site's atoms differ, the largest is given. An NQR line leaves out the hyperfine field of that order, which would split it.", "The remaining notes are on the crystal's structure and ground state.", "In our tests on oxides, the gap in r²SCAN with a U missed measured ones by 0.5 eV on average, and was about as often too wide as too narrow.", "r²SCAN+U can choose the wrong magnetic order, or give one to a crystal that really has none."], "caution": "Some of these results are doubtful; see the notes after them.", "structure": {"cell": {"a": 8.473, "c": 20.234}, "sites": [["Ni", "3a", 0, 0, 0], ["Ni", "3a", 0, 0, 0.1401], ["Ni", "3a", 0, 0, 0.2799], ["Ni", "3a", 0, 0, 0.5042], ["Ni", "3a", 0, 0, 0.6425], ["Cr", "3a", 0, 0, 0.7841], ["P", "9b", 0.0032, 0.295, 0.8919], ["P", "9b", 0.0352, 0.6675, 0.0605], ["O", "9b", 0.0062, 0.8061, 0.4542], ["O", "9b", -0.0052, 0.8236, 0.0679], ["O", "9b", 0.0548, 0.2192, 0.9515], ["O", "9b", 0.0442, 0.2005, 0.5726], ["O", "9b", 0.1373, 0.676, 0.9972], ["O", "9b", 0.1515, 0.4754, 0.4961], ["O", "9b", 0.1563, 0.4885, 0.8775], ["O", "9b", 0.1768, 0.6876, 0.3859]], "relaxed_in": "r²SCAN+U (U = 2.4 eV on Ni and 1 eV on Cr)", "starting_structure": "a calculated one from the Materials Project"}, "values": {"sites": {"Ni1": {"Vzz_1e21_V_per_m2": 0.27, "asymmetry": 0.0, "isotope": "61Ni", "quadrupole_coupling_size_MHz": 1.07, "highest_NQR_line_MHz": 0.536}, "Ni2": {"Vzz_1e21_V_per_m2": -0.022, "asymmetry": 0.0, "isotope": "61Ni", "quadrupole_coupling_size_MHz": 0.087, "highest_NQR_line_MHz": 0.043}, "Ni3": {"Vzz_1e21_V_per_m2": -0.76, "asymmetry": 0.0, "isotope": "61Ni", "quadrupole_coupling_size_MHz": 2.99, "highest_NQR_line_MHz": 1.49}, "Ni4": {"Vzz_1e21_V_per_m2": 0.006, "asymmetry": 0.0, "isotope": "61Ni", "quadrupole_coupling_size_MHz": 0.025, "highest_NQR_line_MHz": 0.013}, "Ni5": {"Vzz_1e21_V_per_m2": -0.44, "asymmetry": 0.0, "isotope": "61Ni", "quadrupole_coupling_size_MHz": 1.73, "highest_NQR_line_MHz": 0.863}, "Cr": {"Vzz_1e21_V_per_m2": -6.43, "asymmetry": 0.0, "isotope": "53Cr", "quadrupole_coupling_size_MHz": 23.3, "highest_NQR_line_MHz": 11.7}, "P1": {"Vzz_1e21_V_per_m2": 2.76, "asymmetry": 0.14}, "P2": {"Vzz_1e21_V_per_m2": 2.35, "asymmetry": 0.44}, "O1": {"Vzz_1e21_V_per_m2": 8.03, "asymmetry": 0.59, "Vzz_axis": "towards a neighbouring P", "isotope": "17O", "quadrupole_coupling_size_MHz": 4.97, "highest_NQR_line_MHz": 1.41}, "O2": {"Vzz_1e21_V_per_m2": -8.52, "asymmetry": 0.85, "Vzz_axis": "at right angles to c", "isotope": "17O", "quadrupole_coupling_size_MHz": 5.27, "highest_NQR_line_MHz": 1.43}, "O3": {"Vzz_1e21_V_per_m2": -10.3, "asymmetry": 0.52, "Vzz_axis": "at 86° to its shortest bond (to P)", "isotope": "17O", "quadrupole_coupling_size_MHz": 6.38, "highest_NQR_line_MHz": 1.83}, "O4": {"Vzz_1e21_V_per_m2": 9.45, "asymmetry": 0.45, "Vzz_axis": "towards a neighbouring P", "isotope": "17O", "quadrupole_coupling_size_MHz": 5.85, "highest_NQR_line_MHz": 1.69}, "O5": {"Vzz_1e21_V_per_m2": -11.0, "asymmetry": 0.29, "Vzz_axis": "at 85° to its shortest bond (to P)", "isotope": "17O", "quadrupole_coupling_size_MHz": 6.83, "highest_NQR_line_MHz": 2.01}, "O6": {"Vzz_1e21_V_per_m2": 10.1, "asymmetry": 0.49, "Vzz_axis": "towards a neighbouring P", "isotope": "17O", "quadrupole_coupling_size_MHz": 6.25, "highest_NQR_line_MHz": 1.8}, "O7": {"Vzz_1e21_V_per_m2": 8.93, "asymmetry": 0.64, "Vzz_axis": "towards a neighbouring P", "isotope": "17O", "quadrupole_coupling_size_MHz": 5.53, "highest_NQR_line_MHz": 1.55}, "O8": {"Vzz_1e21_V_per_m2": 8.5, "asymmetry": 0.8, "Vzz_axis": "at right angles to c (towards a neighbouring P)", "isotope": "17O", "quadrupole_coupling_size_MHz": 5.26, "highest_NQR_line_MHz": 1.44}}}, "ground_state": {"method": "r²SCAN+U", "program": "our DFT code", "energy_above_hull_meV_per_atom": 131, "magnetic_order": "antiferromagnetic"}, "notes_on_the_results": {"notes": ["By Löwdin's projections, O3's p orbital along the axis of Vzz holds 1.84 electrons, and the two across it 1.58 each on average; O5's p orbital along the axis of Vzz holds 1.84 electrons, and the two across it 1.57 each on average; O6's p orbital along the axis of Vzz holds 1.52 electrons, and the two across it 1.73 each on average. These counts move charge from anions to cations, so they compare only between sites with like neighbours, and to about 0.03 electron. In our tests such counts followed large changes of a gradient, but not always those of about 10%.", "The gradient at Ni1, Ni2, Ni3, Ni4 and Ni5 is less sure than the known error says. In our repeats of gradients over 0.3 × 10²¹ V/m² that passed our other checks, our DFT code's and VASP's sizes differed by over a quarter at 17 of 48 sites of Ni and 12 of 44 of Ir, against 4% of all others.", "Where the asymmetry is near 1, Vzz's sign and axis say little.", "The remaining notes are on the crystal's structure and ground state.", "The electrons with a U may settle in several states, and this is the lowest that a search found in this cell."]}, "run_times": {"this_property": ["Our DFT code, r²SCAN+U single point with electric field gradients (72 atoms, 49 k-points, spin-polarised): 2.7 min on 16 vCPUs (AMD EPYC).", "Our DFT code, r²SCAN+U single point (72 atoms, 49 k-points, spin-polarised): 3.4 min on 16 vCPUs (AMD EPYC).", "Together these used 97 vCPU-minutes."]}}